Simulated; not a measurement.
{"formula": "SrYGe3", "space_group": "Cmcm", "property": "orbital make-up of the electronic states", "method": {"name": "r²SCAN, with Löwdin's projections of the states", "program": "our DFT code", "known_error": "In our tests on 61 crystals, our DFT code and VASP agreed within 0.05 eV on a centre and 1 point on a share nine times in ten, but another choice of orbitals often changes a share by 10 to 60% of itself, and typically moves a centre by 0.1 eV, or by 0.3 for an early metal's d and 0.7 for a metal's p."}, "notes": ["Our DFT code projects the states on free atoms' orbitals, made orthogonal by Löwdin's method, and our own script averages over energy, so counts and shares are approximate.", "A shell's centre is the mean energy of the middle 80% of its filled states, over all its element's atoms, and its marks are the means around their 10% and 90% points. Its count includes its share of the bonds, so a formally empty shell has one too.", "Energies are from the Fermi level, and states are counted down to −17 eV. A shell may have gaps between its marks, so its centre is a mean and needn't be a level. Weight in a distant band can pull a mark far out, and the centre too.", "Densities of states are of both spins, and are converged to about 5%, except beside narrow peaks and in dips. Those at the Fermi level are averaged over about 0.1 eV, so beside a steep edge they take in its tail.", "The rest of the states lies in shells that aren't named, such as most elements' outer s, or in no orbital, as between the atoms. Most metals' empty p shells aren't projected on, so their neighbours' counts and shares take in part of that weight.", "The empty d shell of Sr is projected on for the shares, and not for the counts.", "The d shells of Sr and Y are wide enough to take in part of the neighbours' states, so their weight in the filled states and at the Fermi level can be too high."], "structure": {"cell": {"a": 4.479, "b": 27.226, "c": 4.031}, "sites": [["Sr", "4c", 0, 0.0753, 0.25], ["Y", "4c", 0, 0.7975, 0.25], ["Ge", "4c", 0, 0.3705, 0.25], ["Ge", "4c", 0, 0.4737, 0.25], ["Ge", "4c", 0, 0.6899, 0.25]], "relaxed_in": "r²SCAN", "starting_structure": "a calculated one from the Alexandria database"}, "values": {"filled_shells": {"Y 4d": {"electrons_per_atom": 2.1, "centre_eV": -2.45, "lower_mark_eV": -7.9, "upper_mark_eV": -0.5}, "Ge 4s": {"electrons_per_atom": 1.5, "centre_eV": -8.77, "lower_mark_eV": -11.1, "upper_mark_eV": -3.8}, "Ge 4p": {"electrons_per_atom": 3.1, "centre_eV": -2.98, "lower_mark_eV": -7.2, "upper_mark_eV": -1.0}}, "states_at_the_fermi_level_per_eV_per_atom": 0.43, "mean_states_per_eV_per_atom_in_ranges_from_the_fermi_level": {"−1.5 to 0 eV": 0.36, "−0.3 to 0 eV": 0.3, "0 to 0.3 eV": 0.58, "0 to 1.5 eV": 0.48}, "shares_at_the_fermi_level_percent": {"Ge 4p": 39, "Y 4d": 32, "Sr 4d": 19, "Ge 4s": 5, "the rest": 5}, "states_at_the_fermi_level_per_eV_per_atom_of_its_element": {"Sr 4d": 0.41, "Y 4d": 0.69, "Ge 4s": 0.036, "Ge 4p": 0.29}}, "ground_state": {"method": "r²SCAN", "program": "our DFT code", "energy_above_hull_meV_per_atom": 49, "magnetic_order": "none"}, "notes_on_the_results": {"notes": ["Within 1.5 eV of the Fermi level the density of states, per eV and atom and averaged over about 0.1 eV, is highest (0.61) at +0.20 eV. It stays above half of that from −0.13 to +1.28 eV. Within 1.5 eV of the Fermi level it is lowest (0.24) at −0.45 eV."]}, "run_times": {"this_property": ["Our DFT code, r²SCAN single point with density of states, 2 runs (10 atoms, 576 k-points, 3,600-point k-mesh for the density of states): 61 to 64 s each on 16 vCPUs (AMD EPYC).", "Of these, the runs added for the analysis of the shells (methods run: r²SCAN) used 16 vCPU-minutes.", "Of these, the runs added for the analysis of the Fermi level (methods run: r²SCAN) used 17 vCPU-minutes.", "A calculation may also rest on runs that weren't added for it."]}}